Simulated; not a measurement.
{"formula": "HgSn3SbAs", "space_group": "P2_1/m", "property": "plasma frequency and Fermi velocity", "method": {"name": "r²SCAN+rVV10", "program": "The DFT code and BoltzTraP2 26.3.1", "known_error": "In our tests on 28 metals, its plasma frequencies missed the measured ones by 13% in the median and were mostly too high, most of all in the magnets Fe and FeSn, at 1.7 and 2.6 times the measured."}, "notes": ["BoltzTraP2 interpolated the bands from 10028 irreducible k-points. The sums over the Fermi surface are at 300 K, without spin–orbit coupling. The plasma frequency is Drude's, unscreened. All electrons are taken to have one mean free path λ, which isn't calculated. Correlations that make electrons heavier are left out."], "structure": {"cell": {"a": 8.668, "b": 4.124, "c": 8.879, "beta": 93.54}, "sites": [["Hg", "2e", 0.1204, 0.25, 0.1598], ["Sn", "2e", 0.1469, 0.25, 0.8332], ["Sn", "2e", 0.615, 0.25, 0.8457], ["Sn", "2e", 0.6255, 0.25, 0.4911], ["Sb", "2e", 0.13, 0.25, 0.4922], ["As", "2e", 0.6186, 0.25, 0.1634]], "relaxed_in": "r²SCAN+rVV10", "starting_structure": "a calculated one from the Alexandria database"}, "values": {"plasma_frequency_eV": 6.16, "rms_fermi_velocity_1e5_m_per_s": 9.7, "resistivity_times_mean_free_path_1e-16_ohm_m2": 13.8, "lowest_plasma_frequency_eV": 4.85, "highest_plasma_frequency_eV": 6.83, "resistivity_times_mean_free_path_along_best_axis_1e-16_ohm_m2": 11.8, "resistivity_times_mean_free_path_along_worst_axis_1e-16_ohm_m2": 19.5}, "ground_state": {"method": "r²SCAN+rVV10", "program": "dft", "energy_above_hull_meV_per_atom": 69, "magnetic_order": "none"}, "notes_on_the_results": {"notes": ["The plasma frequency is 6.83 eV along a, 6.60 along b and 4.85 normal to the ab plane, with a root mean square of 6.16. On their own k-mesh, these sums have 0.41 states per eV and atom at the Fermi level.", "The resistivity times λ is 11.8 × 10⁻¹⁶ Ω m² along a, 12.3 along b and 19.5 normal to the ab plane, with a harmonic mean of 13.8."]}, "run_times": {"this_property": ["r²SCAN+rVV10 single point with band energies, 18 runs (12 atoms, 150 k-points): from 20 s (bands at 202 k-points) to 1.8 min (bands at 1,671 k-points) on 16 vCPUs, summing to 18 min.", "BoltzTraP2, band interpolation and Boltzmann transport, 4 runs (12 atoms): from 9 s (8 bands, 72 irreducible k-points) to 21 s (9 bands, 1,342 irreducible k-points) on 4 vCPUs (Intel Xeon), summing to 57 s.", "BoltzTraP2, band interpolation and Boltzmann transport, 2 runs (12 atoms, 9 bands): 46 s (3,712 irreducible k-points) and 5.2 min (10,028 irreducible k-points) on 32 vCPUs (AMD EPYC).", "Together these used 7.9 vCPU-hours."]}}